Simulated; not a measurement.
{"formula": "Ti3V3N", "space_group": "Fd-3m", "property": "relaxed structure and formation energy", "method": {"name": "r²SCAN", "program": "dft", "known_error": "On alloys and other crystals with few anions or none in our tests, it missed measured formation enthalpies by 0.05 eV per atom and volumes by 1.5% on average. Its competing phases and elements may have used any of our builds. Put on one zero, their energies agreed within 0.13 meV per atom in nine of ten, but about one magnetic run in fifty ended in another state."}, "notes": ["A learned potential took the relaxation's first steps, and DFT finished it. No distortion of lower symmetry was looked for, except any that an order of spins or orbitals brings, so the crystal may be unstable against one.", "The hull is built from a list of measured and predicted phases of these elements, in the same method. Most of those were relaxed by a learned potential and then loosely by DFT, which in a few left the potential's cell as it was.", "In our tests the cohesive energies of 22 transition metals missed by 0.4 eV per atom on average, and a compound carries its elements' errors in proportion.", "The states at the Fermi level are averaged over about 0.1 eV.", "A label such as V1 counts that element's sites, in the structure's order.", "The formation energy is relative to ω-Ti (lower in r²SCAN than its usual form), bcc V and N₂ molecules.", "Our list of phases has no other structure of this formula, so none was compared.", "This is the lowest state found from 13 collinear starts."], "structure": {"origin_choice": 2, "cell": {"a": 11.429}, "sites": [["Ti", "48f", 0.4412, 0.125, 0.125], ["V", "16c", 0, 0, 0], ["V", "32e", 0.2072, 0.2072, 0.2072], ["N", "16d", 0.5, 0.5, 0.5]], "relaxed_in": "r²SCAN", "before_relaxation": {"source": "a calculated one from the Alexandria database", "space_group": "Fd-3m", "origin_choice": 2, "cell": {"a": 11.477}, "sites": [["Ti", "48f", 0.4412, 0.125, 0.125], ["V", "16c", 0, 0, 0], ["V", "32e", 0.2077, 0.2077, 0.2077], ["N", "16d", 0.5, 0.5, 0.5]]}}, "values": {"formation_energy_eV_per_atom": -0.548, "energy_above_hull_meV_per_atom": 83, "cohesive_energy_eV_per_atom": 5.24, "band_gap_eV": 0.0, "states_at_fermi_level_per_eV_per_atom": 1.1, "unenhanced_sommerfeld_coefficient_mJ_per_K2_per_mol_of_atoms": 2.59, "density_g_per_cm3": 5.52, "volume_Å3_per_atom": 13.33, "magnetic_order": "none", "dimensions_of_bonding": 3, "is_polar": false, "nearest_neighbours_Å": {"Ti–N": 2.13, "V–V": 2.47}, "neighbours": {"Ti": "2 N at 2.13 Å (143° apart), 6 V (2 at 2.72, 2 at 2.98 and 2 at 2.99 Å) and 8 Ti (4 at 2.97 and 4 at 3.05 Å)", "V1": "6 V at 2.47 Å and 6 Ti at 2.98 Å [icosahedron]", "V2": "6 V (3 at 2.47 and 3 at 2.66 Å) and 6 Ti (3 at 2.72 and 3 at 2.99 Å)", "N": "6 Ti at 2.13 Å [NTi₆ octahedron]"}, "lowest_mixture_of_other_formulas": [{"formula": "Ti2N", "space_group": "P4_2/mnm", "share_of_atoms": 0.429, "formation_energy_eV_per_atom": -1.458, "structure_is_from": "the Materials Project"}, {"formula": "TiV2", "space_group": "I4/mmm", "share_of_atoms": 0.429, "formation_energy_eV_per_atom": -0.016, "structure_is_from": "Alexandria"}, {"formula": "V", "share_of_atoms": 0.143}], "energy_above_that_mixture_meV_per_atom": 83}, "run_times": {"relaxation_and_ground_state": ["The learned potential PET-OMat, first guess at the structure, which DFT may not use (28 atoms): 10 s on 4 vCPUs (AMD EPYC).", "r²SCAN single point, 5 runs (28 atoms): from 20 s (5×5×5 k-mesh, light settings) to 38 s (6×6×6 k-mesh) on 4 vCPUs (Intel Xeon), summing to 2.3 min.", "r²SCAN single point, 18 runs (spin-polarised): from 19 s (28 atoms, 5×5×5 k-mesh, light settings) to 3.8 min (56 atoms, 108 k-points) on 16 vCPUs, summing to 25 min.", "r²SCAN relaxation (28 atoms, 5×5×5 k-mesh, 6 steps): 13 s on 16 vCPUs (Intel Xeon).", "r²SCAN single point with band energies (28 atoms, 5×5×5 k-mesh, bands at 29 k-points): 27 s on 16 vCPUs (Intel Xeon).", "Together these used 6.9 vCPU-hours."]}}